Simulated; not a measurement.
{"formula": "Sr3ZnON2", "space_group": "P4/mmm", "property": "Bader charges", "method": {"name": "r²SCAN, with Bader's analysis of the density", "program": "our DFT code", "known_error": "In our tests on over 100 crystals, our DFT code's and VASP's mean charges of an element differed by 0.01 e in the median, and by about 0.3 e at most, in perchlorates, where our DFT code's match a calculation with all the electrons."}, "notes": ["Sites are numbered by element in the order of the structure's list, and are given only where an element's atoms differ by 0.05 e or more.", "A Bader charge is not an oxidation state: in a salt it's usually smaller, and in an alloy it also counts how the atoms share the space.", "Our own script averages the atoms' charges, and gives any maximum of the density on a bond between two like atoms of a non-metal or metalloid to those atoms.", "The remaining notes are on the crystal's structure and ground state.", "The gap in r²SCAN is typically 20 to 30% too narrow, by our tests."], "structure": {"cell": {"a": 3.802, "c": 8.908}, "sites": [["Sr", "1a", 0, 0, 0], ["Sr", "2h", 0.5, 0.5, 0.2751], ["Zn", "1b", 0, 0, 0.5], ["O", "1c", 0.5, 0.5, 0], ["N", "2g", 0, 0, 0.2952]], "relaxed_in": "r²SCAN", "starting_structure": "a calculated one, made by putting other elements into a structure from the Materials Project or the Crystallography Open Database and relaxing it with the learned potential PET-OMat"}, "values": {"mean_charges_e": {"Sr": 1.48, "Zn": 0.51, "O": -1.52, "N": -1.72}, "charges_of_unlike_sites_e": {"Sr1": 1.52, "Sr2": 1.47}, "mean_basin_volumes_Å3": {"Sr": 18.0, "Zn": 19.7, "O": 18.0, "N": 18.6}}, "ground_state": {"method": "r²SCAN", "program": "our DFT code", "energy_above_hull_meV_per_atom": 10, "magnetic_order": "none"}, "run_times": {"this_property": ["Our DFT code, r²SCAN single point with Bader charges (7 atoms, 294 k-points): 9 s on 4 vCPUs (AMD EPYC)."]}}